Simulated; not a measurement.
{"formula": "La2Pt3Au4", "space_group": "Fmmm", "property": "electric field gradients and quadrupole couplings", "method": {"name": "r²SCAN", "program": "dft", "known_error": "These runs use's own PAW data, which differ from the ground state's."}, "notes": ["The gradients are for atoms at rest. Vzz is the tensor's principal value of largest size. A coupling is the size of eQVzz/h, for the isotope's tabulated quadrupole moment Q (Stone, IAEA, INDC(NDS)-0833, 2021). A site's number counts its element's sites in the structure's order.", "Spin–orbit coupling is left out, which can move the gradients at and beside Pt and Au. In our tests it moved some heavy elements' by next to nothing, and Bi's in Bi₂Se₃ by over half."], "caution": "Some of these results are doubtful; see the notes after them.", "values": {"sites": {"La": {"Vzz_1e21_V_per_m2": 8.77, "asymmetry": 0.14, "isotope": "139La", "quadrupole_coupling_size_MHz": 43.7, "highest_NQR_line_MHz": 9.34}, "Pt1": {"Vzz_1e21_V_per_m2": -25.3, "asymmetry": 0.81}, "Pt2": {"Vzz_1e21_V_per_m2": -27.6, "asymmetry": 0.6}, "Au": {"Vzz_1e21_V_per_m2": -22.4, "asymmetry": 0.82, "Vzz_axis": "along its bonds to Au and Pt", "isotope": "197Au", "quadrupole_coupling_size_MHz": 296, "highest_NQR_line_MHz": 164}}}, "structure": {"cell": {"a": 5.493, "b": 9.349, "c": 14.06}, "sites": [["La", "8i", 0, 0, 0.3722], ["Pt", "4a", 0, 0, 0], ["Pt", "8e", 0.25, 0.25, 0], ["Au", "16m", 0, 0.1589, 0.1733]], "relaxed_in": "r²SCAN", "starting_structure": "a guess, made by putting other elements into another crystal's structure, and relaxing or resizing it with learned potentials"}, "ground_state": {"method": "r²SCAN", "program": "dft", "energy_above_hull_meV_per_atom": 3, "magnetic_order": "none"}, "notes_on_the_results": {"notes": ["By Löwdin's projections in the DFT code, Au's d orbitals hold 9.64 electrons, and dxy + dx²−y² − (dxz + dyz)/2 − dz² is +0.03, with z along the axis of Vzz. These counts move charge from anions to cations, so they compare only between sites with like neighbours, and to about 0.03 electron. A positive imbalance makes Vzz more positive, but uneven p orbitals, which aren't counted, often outweigh it.", "The gradient at Pt1 and Pt2 is what is left of large parts that cancel.", "The gradient at Au is less sure than the known error says. Those of linear gold(I) were 11 to 38% too small, and those of square-planar gold(III) up to 1.9 mm/s off, most of all where the measured one is near zero.", "At La, Pt1 and Pt2, a coarser mesh of k-points may change the gradient by up to a quarter, or by 0.04 × 10²¹ V/m² where it is small.", "We haven't compared a gradient at Pt1 and Pt2 with measurement, so the known error doesn't cover it.", "Where the asymmetry is near 1, Vzz's sign and axis say little."]}, "run_times": {"this_property": ["r²SCAN single point with electric field gradients (9 atoms, 2,160 k-points): 98 s on 4 vCPUs (Intel Xeon).", "r²SCAN single point with electric field gradients on a coarser k-mesh as a check (9 atoms, 1,080 k-points): 2.2 min on 4 vCPUs (Intel Xeon).", "r²SCAN single point (9 atoms, 480 k-points): 45 s on 4 vCPUs (AMD EPYC).", "Together these used 18 vCPU-minutes."]}}